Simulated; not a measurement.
{"series": "Wet etching of Si(OH)₂F–OSiH₃, with 3 further water molecules", "what_changes": "the etchant", "about": "These values are gathered from the members' own records, and the series may have further members that aren't given here. A pair of members is compared in the methods that have both. The methods disagree on it if two put it in opposite orders, each by more than any stated margin, and it's otherwise too close to tell if one is within that margin. Signs are counted likewise. A percentage is null where the mean size is within the margin. Agreement between methods doesn't show that they're right.", "quantities": [{"quantity": "the free-energy barrier at 25 °C, in kJ/mol, as the largest rise from the separate reactants, their complex or an intermediate", "methods_and_checks": ["Each cluster is a free molecule, whose name gives the bond that breaks after a dash, or as atoms 1 and 2 of its SMILES, and one step's rate isn't a film's etch rate. The functionals' values are def2-TZVPD single points by PySCF 2.15.1, in SMD water unless another continuum is named, on B3LYP-D4's structures, which a learned potential proposed, and with B3LYP-D4's vibrations. Any CCSD(T) is Psi4 1.11's DLPNO, with MP2's correction to the basis limit and ωB97M-V's solvation. The separate reactants are the cluster alone, and the etchant with its waters, each at 1 mol/L but for water, which is pure. Every method's barrier is along the path whose top is the lowest found by ωB97M-V, though it may start from a minimum beside that path, and every method's highest free energy is on that same path, which needn't be the lowest by the other methods. These calculations missed their check against measurements. ωB97M-V's barriers are 13 kJ/mol (17%) off on average for molecules in water, and order 49 of 53 clearly different pairs rightly, but its differences are about as far off as the measured ones are large. Against films' etch rates it's 27 kJ/mol (30%) off for Si, Ge and their compounds, and 44 (54%) too low for metals' oxides. It orders only 24 of 35 clear pairs of films rightly, and wrongly makes nitride faster than silica in dilute HF, and Ge slower than Si in H₂O₂.", {"for": ["OH⁻", "H₃O⁺ (hydrolysis)", "water, helped by HF", "water, helped by F⁻", "water, helped by H₃PO₄", "water, helped by H₂PO₄⁻", "water, helped by H₂SO₄", "water, helped by NH₃", "water, helped by NH₄⁺", "water, helped by ethylenediamine", "OH⁻ with N(CH₃)₄⁺", "water, helped by acetic acid"], "about": "Water's own path also runs in such a bath, so a barrier above water's doesn't mean that this etchant slows the step."}, {"for": ["H₃O⁺ (hydrolysis)"], "about": "H₃O⁺ has to stay beside the bond, and one of its own few waters attacks, so its barrier is probably higher than in a bath. "}, {"for": ["two HF", "HF with H₃O⁺", "F⁻ with NH₄⁺", "HF₂⁻ with NH₄⁺", "HF with HCl", "HF with acetic acid", "HF with H₃PO₄", "H₃PO₄ with H₃O⁺", "H₂SO₄", "water, helped by H₂SO₄", "HCl", "OH⁻ with N(CH₃)₄⁺"], "about": "The etchant's parts start together, and the cost of bringing them together from a dilute bath is left out."}], "members": [{"member": "water", "note": "Associative.", "ωB97M-V": 51.7, "PBE0-D3(BJ)": 53.8, "r²SCAN-D4": 48.6, "LC-ωPBE-D3(BJ)": 54.8, "CCSD(T)": 61.4, "ωB97M-V in C-PCM": 55.2}, {"member": "OH⁻", "note": "Associative.", "ωB97M-V": 53.9, "PBE0-D3(BJ)": 58.6, "r²SCAN-D4": 52.4, "LC-ωPBE-D3(BJ)": 55.2, "CCSD(T)": 58.8, "ωB97M-V in C-PCM": 46.3}, {"member": "H₃O⁺ (hydrolysis)", "note": "Associative.", "PBE0-D3(BJ)": 81.9, "r²SCAN-D4": 77.1, "LC-ωPBE-D3(BJ)": 84.4, "CCSD(T)": 95.5, "ωB97M-V in C-PCM": 99.5}, {"member": "HF", "note": "Associative.", "ωB97M-V": 40.9, "PBE0-D3(BJ)": 45.0, "r²SCAN-D4": 37.7, "LC-ωPBE-D3(BJ)": 47.3, "CCSD(T)": 52.0, "ωB97M-V in C-PCM": 51.6}, {"member": "F⁻", "note": "Associative.", "ωB97M-V": 62.0, "PBE0-D3(BJ)": 58.6, "r²SCAN-D4": 48.8, "LC-ωPBE-D3(BJ)": 72.5, "CCSD(T)": 64.5, "ωB97M-V in C-PCM": 51.3}, {"member": "two HF", "note": "Associative. Its zero leaves out the coming together of HF and HF from a dilute bath, whose free energy is +4 kJ/mol by ωB97M-V at 1 mol/L, from three waters round each.", "ωB97M-V": 46.9, "PBE0-D3(BJ)": 48.7, "r²SCAN-D4": 40.0, "LC-ωPBE-D3(BJ)": 52.2, "CCSD(T)": 55.7, "ωB97M-V in C-PCM": 56.5}, {"member": "H₂F₃⁻", "note": "Associative.", "ωB97M-V": 31.8, "PBE0-D3(BJ)": 36.5, "r²SCAN-D4": 28.8, "LC-ωPBE-D3(BJ)": 41.1, "ωB97M-V in C-PCM": 41.3}, {"member": "HF with H₃O⁺", "note": "Associative. Its zero leaves out the coming together of HF and H₃O⁺ from a dilute bath, whose free energy is +21 kJ/mol by ωB97M-V at 1 mol/L, from three waters round each.", "ωB97M-V": 53.1, "PBE0-D3(BJ)": 58.4, "r²SCAN-D4": 53.2, "LC-ωPBE-D3(BJ)": 59.1, "CCSD(T)": 60.2, "ωB97M-V in C-PCM": 68.8}, {"member": "F⁻ with NH₄⁺", "note": "Associative. Its zero leaves out the coming together of F⁻ and NH₄⁺ from a dilute bath, whose free energy is −6 kJ/mol by ωB97M-V at 1 mol/L, from three waters round each.", "ωB97M-V": 74.6, "PBE0-D3(BJ)": 69.9, "r²SCAN-D4": 61.2, "LC-ωPBE-D3(BJ)": 85.1, "ωB97M-V in C-PCM": 62.1}, {"member": "HF₂⁻ with NH₄⁺", "note": "Associative. Its zero leaves out the coming together of HF₂⁻ and NH₄⁺ from a dilute bath, whose free energy is +11 kJ/mol by ωB97M-V at 1 mol/L, from three waters round each.", "ωB97M-V": 41.2, "PBE0-D3(BJ)": 43.9, "r²SCAN-D4": 36.0, "LC-ωPBE-D3(BJ)": 47.4, "ωB97M-V in C-PCM": 39.7}, {"member": "HF with HCl", "note": "Associative. Its zero leaves out the coming together of Cl⁻, H₃O⁺ and HF from a dilute bath, whose free energy is +45 kJ/mol by ωB97M-V at 1 mol/L, from three waters round each.", "ωB97M-V": 44.6, "PBE0-D3(BJ)": 48.9, "r²SCAN-D4": 42.1, "LC-ωPBE-D3(BJ)": 50.6, "CCSD(T)": 49.4, "ωB97M-V in C-PCM": 51.3}, {"member": "HF with acetic acid", "note": "Associative. Its zero leaves out the coming together of C₂H₄O₂ and HF from a dilute bath, whose free energy is +5 kJ/mol by ωB97M-V at 1 mol/L, from three waters round each.", "ωB97M-V": 42.2, "PBE0-D3(BJ)": 42.1, "r²SCAN-D4": 32.3, "LC-ωPBE-D3(BJ)": 45.6, "ωB97M-V in C-PCM": 51.5}, {"member": "HF with H₃PO₄", "note": "Associative. Its zero leaves out the coming together of HF and H₃PO₄ from a dilute bath, whose free energy is +3 kJ/mol by ωB97M-V at 1 mol/L, from three waters round each.", "ωB97M-V": 45.8, "PBE0-D3(BJ)": 45.4, "r²SCAN-D4": 36.2, "LC-ωPBE-D3(BJ)": 48.1, "ωB97M-V in C-PCM": 53.1}, {"member": "water, helped by HF", "note": "Associative.", "ωB97M-V": 67.1, "PBE0-D3(BJ)": 66.7, "r²SCAN-D4": 58.1, "LC-ωPBE-D3(BJ)": 66.1, "CCSD(T)": 76.5, "ωB97M-V in C-PCM": 79.2}, {"member": "water, helped by F⁻", "note": "Associative. Its record lists a doubt.", "ωB97M-V": 56.6, "PBE0-D3(BJ)": 58.3, "r²SCAN-D4": 49.6, "LC-ωPBE-D3(BJ)": 60.5, "CCSD(T)": 65.0, "ωB97M-V in C-PCM": 49.5}, {"member": "H₃PO₄", "note": "Associative.", "ωB97M-V": 70.2, "PBE0-D3(BJ)": 65.3, "r²SCAN-D4": 61.5, "LC-ωPBE-D3(BJ)": 69.2, "CCSD(T)": 81.2, "ωB97M-V in C-PCM": 73.3}, {"member": "H₂PO₄⁻", "note": "Associative.", "ωB97M-V": 44.4, "PBE0-D3(BJ)": 47.5, "r²SCAN-D4": 44.0, "LC-ωPBE-D3(BJ)": 46.3, "ωB97M-V in C-PCM": 40.4}, {"member": "H₃PO₄ with H₃O⁺", "note": "Associative. Its zero leaves out the coming together of H₃PO₄ and H₃O⁺ from a dilute bath, whose free energy is +10 kJ/mol by ωB97M-V at 1 mol/L, from three waters round each.", "ωB97M-V": 79.0, "PBE0-D3(BJ)": 72.5, "r²SCAN-D4": 70.0, "LC-ωPBE-D3(BJ)": 77.2, "ωB97M-V in C-PCM": 89.9}, {"member": "water, helped by H₃PO₄", "note": "Associative. Its record lists a doubt.", "ωB97M-V": 55.8, "PBE0-D3(BJ)": 53.8, "r²SCAN-D4": 47.9, "LC-ωPBE-D3(BJ)": 52.8, "CCSD(T)": 69.6, "ωB97M-V in C-PCM": 62.4}, {"member": "water, helped by H₂PO₄⁻", "note": "Associative.", "ωB97M-V": 49.1, "PBE0-D3(BJ)": 57.1, "r²SCAN-D4": 53.8, "LC-ωPBE-D3(BJ)": 53.3, "ωB97M-V in C-PCM": 54.9}, {"member": "H₂SO₄", "note": "Associative. Its zero leaves out the coming together of HSO₄⁻ and H₃O⁺ from a dilute bath, whose free energy is +21 kJ/mol by ωB97M-V at 1 mol/L, from three waters round each.", "ωB97M-V": 71.1, "PBE0-D3(BJ)": 71.0, "r²SCAN-D4": 67.2, "LC-ωPBE-D3(BJ)": 71.7, "ωB97M-V in C-PCM": 76.1}, {"member": "water, helped by H₂SO₄", "note": "Associative. Its zero leaves out the coming together of HSO₄⁻ and H₃O⁺ from a dilute bath, whose free energy is +13 kJ/mol by ωB97M-V at 1 mol/L, from three waters round each.", "ωB97M-V": 63.7, "PBE0-D3(BJ)": 66.5, "r²SCAN-D4": 62.1, "LC-ωPBE-D3(BJ)": 68.7, "ωB97M-V in C-PCM": 71.2}, {"member": "HCl", "note": "Direct. Its zero leaves out the coming together of Cl⁻ and H₃O⁺ from a dilute bath, whose free energy is +22 kJ/mol by ωB97M-V at 1 mol/L, from three waters round each.", "ωB97M-V": 84.8, "PBE0-D3(BJ)": 91.3, "r²SCAN-D4": 92.6, "LC-ωPBE-D3(BJ)": 87.1, "CCSD(T)": 86.4, "ωB97M-V in C-PCM": 83.1}, {"member": "NH₃", "note": "Associative.", "ωB97M-V": 92.6, "PBE0-D3(BJ)": 91.9, "r²SCAN-D4": 83.3, "LC-ωPBE-D3(BJ)": 88.5, "CCSD(T)": 110.3, "ωB97M-V in C-PCM": 101.1}, {"member": "water, helped by NH₃", "note": "Associative.", "ωB97M-V": 45.1, "LC-ωPBE-D3(BJ)": 45.6, "ωB97M-V in C-PCM": 51.6}, {"member": "water, helped by NH₄⁺", "note": "Associative.", "ωB97M-V": 66.1, "PBE0-D3(BJ)": 65.1, "r²SCAN-D4": 56.8, "LC-ωPBE-D3(BJ)": 69.3, "ωB97M-V in C-PCM": 74.8}, {"member": "water, helped by ethylenediamine", "note": "Associative.", "ωB97M-V": 41.4, "PBE0-D3(BJ)": 48.4, "r²SCAN-D4": 40.9, "LC-ωPBE-D3(BJ)": 44.6, "ωB97M-V in C-PCM": 39.4}, {"member": "OH⁻ with N(CH₃)₄⁺", "note": "Associative. Its zero leaves out the coming together of C₄H₁₂N⁺ and OH⁻ from a dilute bath, whose free energy is +6 kJ/mol by ωB97M-V at 1 mol/L, from three waters round each.", "ωB97M-V": 53.5, "PBE0-D3(BJ)": 56.3, "r²SCAN-D4": 51.2, "LC-ωPBE-D3(BJ)": 54.1, "ωB97M-V in C-PCM": 41.3}, {"member": "NH₂O⁻", "note": "Associative.", "ωB97M-V": 62.8, "PBE0-D3(BJ)": 69.7, "r²SCAN-D4": 62.8, "LC-ωPBE-D3(BJ)": 68.4, "CCSD(T)": 67.3, "ωB97M-V in C-PCM": 62.9}, {"member": "NH₂OH, by its O", "note": "Associative.", "ωB97M-V": 72.9, "PBE0-D3(BJ)": 79.9, "r²SCAN-D4": 70.3, "LC-ωPBE-D3(BJ)": 80.6, "CCSD(T)": 81.7, "ωB97M-V in C-PCM": 77.7}, {"member": "HO₂⁻, keeping its O–O bond", "note": "Associative.", "ωB97M-V": 66.1, "PBE0-D3(BJ)": 67.7, "r²SCAN-D4": 61.8, "LC-ωPBE-D3(BJ)": 68.6, "CCSD(T)": 72.6, "ωB97M-V in C-PCM": 63.5}, {"member": "H₂O₂, keeping its O–O bond", "note": "Associative.", "ωB97M-V": 77.6, "PBE0-D3(BJ)": 78.8, "r²SCAN-D4": 70.4, "LC-ωPBE-D3(BJ)": 83.5, "CCSD(T)": 90.2, "ωB97M-V in C-PCM": 80.2}, {"member": "acetic acid", "note": "Associative.", "ωB97M-V": 76.7, "PBE0-D3(BJ)": 79.8, "r²SCAN-D4": 73.3, "LC-ωPBE-D3(BJ)": 82.7, "ωB97M-V in C-PCM": 78.3}, {"member": "water, helped by acetic acid", "note": "Associative.", "ωB97M-V": 59.2, "PBE0-D3(BJ)": 61.9, "r²SCAN-D4": 54.9, "LC-ωPBE-D3(BJ)": 64.3, "ωB97M-V in C-PCM": 63.0}]}, {"quantity": "the path's highest free energy above the separate reactants at 25 °C, in kJ/mol", "methods_and_checks": ["Each cluster is a free molecule, whose name gives the bond that breaks after a dash, or as atoms 1 and 2 of its SMILES, and one step's rate isn't a film's etch rate. The functionals' values are def2-TZVPD single points by PySCF 2.15.1, in SMD water unless another continuum is named, on B3LYP-D4's structures, which a learned potential proposed, and with B3LYP-D4's vibrations. Any CCSD(T) is Psi4 1.11's DLPNO, with MP2's correction to the basis limit and ωB97M-V's solvation. The separate reactants are the cluster alone, and the etchant with its waters, each at 1 mol/L but for water, which is pure. Every method's barrier is along the path whose top is the lowest found by ωB97M-V, though it may start from a minimum beside that path, and every method's highest free energy is on that same path, which needn't be the lowest by the other methods. These calculations missed their check against measurements. ωB97M-V's barriers are 13 kJ/mol (17%) off on average for molecules in water, and order 49 of 53 clearly different pairs rightly, but its differences are about as far off as the measured ones are large. Against films' etch rates it's 27 kJ/mol (30%) off for Si, Ge and their compounds, and 44 (54%) too low for metals' oxides. It orders only 24 of 35 clear pairs of films rightly, and wrongly makes nitride faster than silica in dilute HF, and Ge slower than Si in H₂O₂.", {"for": ["OH⁻", "H₃O⁺ (hydrolysis)", "water, helped by HF", "water, helped by F⁻", "water, helped by H₃PO₄", "water, helped by H₂PO₄⁻", "water, helped by H₂SO₄", "water, helped by NH₃", "water, helped by NH₄⁺", "water, helped by ethylenediamine", "OH⁻ with N(CH₃)₄⁺", "water, helped by acetic acid"], "about": "Water's own path also runs in such a bath, so a barrier above water's doesn't mean that this etchant slows the step."}, {"for": ["H₃O⁺ (hydrolysis)"], "about": "H₃O⁺ has to stay beside the bond, and one of its own few waters attacks, so its barrier is probably higher than in a bath. "}, {"for": ["two HF", "HF with H₃O⁺", "F⁻ with NH₄⁺", "HF₂⁻ with NH₄⁺", "HF with HCl", "HF with acetic acid", "HF with H₃PO₄", "H₃PO₄ with H₃O⁺", "H₂SO₄", "water, helped by H₂SO₄", "HCl", "OH⁻ with N(CH₃)₄⁺"], "about": "The etchant's parts start together, and the cost of bringing them together from a dilute bath is left out."}], "members": [{"member": "water", "ωB97M-V": 51.7, "PBE0-D3(BJ)": 53.8, "r²SCAN-D4": 48.6, "LC-ωPBE-D3(BJ)": 54.8, "CCSD(T)": 61.4, "ωB97M-V in C-PCM": 55.2}, {"member": "OH⁻", "ωB97M-V": 26.9, "PBE0-D3(BJ)": 28.7, "r²SCAN-D4": 19.8, "LC-ωPBE-D3(BJ)": 32.9, "CCSD(T)": 34.0, "ωB97M-V in C-PCM": 17.1}, {"member": "H₃O⁺ (hydrolysis)", "PBE0-D3(BJ)": 81.9, "r²SCAN-D4": 77.1, "LC-ωPBE-D3(BJ)": 84.4, "CCSD(T)": 95.5, "ωB97M-V in C-PCM": 99.5}, {"member": "HF", "ωB97M-V": 40.9, "PBE0-D3(BJ)": 45.0, "r²SCAN-D4": 37.7, "LC-ωPBE-D3(BJ)": 47.3, "CCSD(T)": 52.0, "ωB97M-V in C-PCM": 51.6}, {"member": "F⁻", "ωB97M-V": 61.1, "PBE0-D3(BJ)": 58.6, "r²SCAN-D4": 45.9, "LC-ωPBE-D3(BJ)": 72.5, "CCSD(T)": 64.5, "ωB97M-V in C-PCM": 50.4}, {"member": "two HF", "ωB97M-V": 46.9, "PBE0-D3(BJ)": 48.7, "r²SCAN-D4": 40.0, "LC-ωPBE-D3(BJ)": 52.2, "CCSD(T)": 55.7, "ωB97M-V in C-PCM": 56.5}, {"member": "H₂F₃⁻", "ωB97M-V": 31.8, "PBE0-D3(BJ)": 36.5, "r²SCAN-D4": 23.6, "LC-ωPBE-D3(BJ)": 41.1, "ωB97M-V in C-PCM": 41.3}, {"member": "HF with H₃O⁺", "ωB97M-V": 53.1, "PBE0-D3(BJ)": 58.4, "r²SCAN-D4": 53.2, "LC-ωPBE-D3(BJ)": 59.1, "CCSD(T)": 60.2, "ωB97M-V in C-PCM": 68.8}, {"member": "F⁻ with NH₄⁺", "ωB97M-V": 74.6, "PBE0-D3(BJ)": 69.9, "r²SCAN-D4": 61.2, "LC-ωPBE-D3(BJ)": 85.1, "ωB97M-V in C-PCM": 62.1}, {"member": "HF₂⁻ with NH₄⁺", "ωB97M-V": 41.2, "PBE0-D3(BJ)": 43.9, "LC-ωPBE-D3(BJ)": 47.4, "ωB97M-V in C-PCM": 39.7}, {"member": "HF with HCl", "ωB97M-V": 44.6, "PBE0-D3(BJ)": 48.9, "r²SCAN-D4": 42.1, "LC-ωPBE-D3(BJ)": 50.6, "CCSD(T)": 49.4, "ωB97M-V in C-PCM": 51.3}, {"member": "HF with acetic acid", "ωB97M-V": 42.2, "PBE0-D3(BJ)": 42.1, "r²SCAN-D4": 32.3, "LC-ωPBE-D3(BJ)": 45.6, "ωB97M-V in C-PCM": 51.5}, {"member": "HF with H₃PO₄", "ωB97M-V": 45.8, "PBE0-D3(BJ)": 45.4, "r²SCAN-D4": 36.2, "LC-ωPBE-D3(BJ)": 48.1, "ωB97M-V in C-PCM": 53.1}, {"member": "water, helped by HF", "ωB97M-V": 67.1, "PBE0-D3(BJ)": 66.7, "r²SCAN-D4": 58.1, "LC-ωPBE-D3(BJ)": 66.1, "CCSD(T)": 76.5, "ωB97M-V in C-PCM": 79.2}, {"member": "water, helped by F⁻", "ωB97M-V": 56.6, "PBE0-D3(BJ)": 58.3, "r²SCAN-D4": 49.6, "LC-ωPBE-D3(BJ)": 60.5, "CCSD(T)": 65.0, "ωB97M-V in C-PCM": 49.5}, {"member": "H₃PO₄", "ωB97M-V": 70.2, "PBE0-D3(BJ)": 65.3, "r²SCAN-D4": 61.5, "LC-ωPBE-D3(BJ)": 69.2, "CCSD(T)": 81.2, "ωB97M-V in C-PCM": 73.3}, {"member": "H₂PO₄⁻", "ωB97M-V": 44.4, "PBE0-D3(BJ)": 45.7, "r²SCAN-D4": 40.9, "LC-ωPBE-D3(BJ)": 46.3, "ωB97M-V in C-PCM": 40.4}, {"member": "H₃PO₄ with H₃O⁺", "ωB97M-V": 79.0, "PBE0-D3(BJ)": 72.5, "r²SCAN-D4": 70.0, "LC-ωPBE-D3(BJ)": 77.2, "ωB97M-V in C-PCM": 89.9}, {"member": "water, helped by H₃PO₄", "ωB97M-V": 55.8, "PBE0-D3(BJ)": 53.8, "r²SCAN-D4": 47.9, "LC-ωPBE-D3(BJ)": 52.8, "CCSD(T)": 69.6, "ωB97M-V in C-PCM": 62.4}, {"member": "water, helped by H₂PO₄⁻", "ωB97M-V": 47.0, "PBE0-D3(BJ)": 47.1, "LC-ωPBE-D3(BJ)": 48.7, "ωB97M-V in C-PCM": 47.1}, {"member": "H₂SO₄", "ωB97M-V": 71.1, "PBE0-D3(BJ)": 71.0, "r²SCAN-D4": 67.2, "LC-ωPBE-D3(BJ)": 71.7, "ωB97M-V in C-PCM": 76.1}, {"member": "water, helped by H₂SO₄", "ωB97M-V": 63.7, "PBE0-D3(BJ)": 66.5, "r²SCAN-D4": 62.1, "LC-ωPBE-D3(BJ)": 68.7, "ωB97M-V in C-PCM": 71.2}, {"member": "HCl", "ωB97M-V": 84.8, "PBE0-D3(BJ)": 91.3, "r²SCAN-D4": 92.6, "LC-ωPBE-D3(BJ)": 87.1, "CCSD(T)": 86.4, "ωB97M-V in C-PCM": 83.1}, {"member": "NH₃", "ωB97M-V": 92.6, "PBE0-D3(BJ)": 91.9, "r²SCAN-D4": 83.3, "LC-ωPBE-D3(BJ)": 88.5, "CCSD(T)": 110.3, "ωB97M-V in C-PCM": 101.1}, {"member": "water, helped by NH₃", "ωB97M-V": 45.1, "r²SCAN-D4": 34.3, "LC-ωPBE-D3(BJ)": 45.6, "ωB97M-V in C-PCM": 51.6}, {"member": "water, helped by NH₄⁺", "ωB97M-V": 66.1, "PBE0-D3(BJ)": 65.1, "r²SCAN-D4": 56.8, "LC-ωPBE-D3(BJ)": 69.3, "ωB97M-V in C-PCM": 74.8}, {"member": "water, helped by ethylenediamine", "ωB97M-V": 34.3, "PBE0-D3(BJ)": 32.5, "r²SCAN-D4": 22.7, "LC-ωPBE-D3(BJ)": 32.6, "ωB97M-V in C-PCM": 36.2}, {"member": "OH⁻ with N(CH₃)₄⁺", "ωB97M-V": 22.3, "PBE0-D3(BJ)": 23.6, "r²SCAN-D4": 17.2, "LC-ωPBE-D3(BJ)": 26.4, "ωB97M-V in C-PCM": 6.6}, {"member": "NH₂O⁻", "ωB97M-V": 28.9, "PBE0-D3(BJ)": 32.7, "r²SCAN-D4": 25.5, "LC-ωPBE-D3(BJ)": 36.9, "CCSD(T)": 36.6, "ωB97M-V in C-PCM": 23.0}, {"member": "NH₂OH, by its O", "ωB97M-V": 72.9, "PBE0-D3(BJ)": 79.9, "r²SCAN-D4": 70.3, "LC-ωPBE-D3(BJ)": 80.6, "CCSD(T)": 81.7, "ωB97M-V in C-PCM": 77.7}, {"member": "HO₂⁻, keeping its O–O bond", "ωB97M-V": 52.5, "PBE0-D3(BJ)": 49.8, "r²SCAN-D4": 41.8, "LC-ωPBE-D3(BJ)": 57.9, "CCSD(T)": 61.0, "ωB97M-V in C-PCM": 42.2}, {"member": "H₂O₂, keeping its O–O bond", "ωB97M-V": 77.6, "PBE0-D3(BJ)": 78.8, "r²SCAN-D4": 70.4, "LC-ωPBE-D3(BJ)": 83.5, "CCSD(T)": 90.2, "ωB97M-V in C-PCM": 80.2}, {"member": "acetic acid", "ωB97M-V": 76.7, "PBE0-D3(BJ)": 79.8, "r²SCAN-D4": 73.3, "LC-ωPBE-D3(BJ)": 82.7, "ωB97M-V in C-PCM": 78.3}, {"member": "water, helped by acetic acid", "ωB97M-V": 59.2, "PBE0-D3(BJ)": 61.9, "r²SCAN-D4": 54.9, "LC-ωPBE-D3(BJ)": 64.3, "ωB97M-V in C-PCM": 63.0}]}, {"quantity": "the free energy of the whole reaction with the neutral reagent, between separate molecules with no explicit water at 25 °C, in kJ/mol", "methods_and_checks": ["Each cluster is a free molecule, whose name gives the bond that breaks after a dash, or as atoms 1 and 2 of its SMILES, and one step's rate isn't a film's etch rate. The functionals' values are def2-TZVPD single points by PySCF 2.15.1, in SMD water unless another continuum is named, on B3LYP-D4's structures, which a learned potential proposed, and with B3LYP-D4's vibrations. Any CCSD(T) is Psi4 1.11's DLPNO, with MP2's correction to the basis limit and ωB97M-V's solvation. The separate reactants are the cluster alone, and the etchant with its waters, each at 1 mol/L but for water, which is pure.", "Against eight measured equilibria, ωB97M-V's net reactions are 28 kJ/mol (109%) too favourable for the four in which HF replaces a borate's OH, and 6 (47%) off on average for the rest.", {"for": ["HF"], "about": "Against the NBS tables (Wagman et al., J. Phys. Chem. Ref. Data 11, Suppl. 2, 1982), ωB97M-V in SMD hydrates a lone HF 14 kJ/mol (43%) too weakly, and a water 4 kJ/mol (16%) too strongly, which by itself makes the side with HF too high."}], "members": [{"member": "water", "ωB97M-V": 3.5, "PBE0-D3(BJ)": 3.8, "r²SCAN-D4": 2.5, "LC-ωPBE-D3(BJ)": 5.3, "CCSD(T)": 6.0, "ωB97M-V in C-PCM": 4.3}, {"member": "HF", "ωB97M-V": -25.3, "PBE0-D3(BJ)": -23.9, "r²SCAN-D4": -28.9, "LC-ωPBE-D3(BJ)": -22.0, "CCSD(T)": -24.2, "ωB97M-V in C-PCM": -21.9}, {"member": "H₃PO₄", "ωB97M-V": 17.0, "PBE0-D3(BJ)": 16.9, "r²SCAN-D4": 16.9, "LC-ωPBE-D3(BJ)": 16.7, "CCSD(T)": 17.7, "ωB97M-V in C-PCM": 18.8}, {"member": "H₂SO₄", "ωB97M-V": 29.2, "PBE0-D3(BJ)": 29.4, "r²SCAN-D4": 28.7, "LC-ωPBE-D3(BJ)": 29.4, "CCSD(T)": 30.2, "ωB97M-V in C-PCM": 29.9}, {"member": "HCl", "ωB97M-V": 20.2, "PBE0-D3(BJ)": 15.8, "r²SCAN-D4": 18.5, "LC-ωPBE-D3(BJ)": 20.5, "CCSD(T)": 23.3, "ωB97M-V in C-PCM": 27.0}, {"member": "NH₃", "ωB97M-V": 43.8, "PBE0-D3(BJ)": 42.1, "r²SCAN-D4": 46.0, "LC-ωPBE-D3(BJ)": 42.0, "CCSD(T)": 47.7, "ωB97M-V in C-PCM": 50.4}, {"member": "NH₂OH, by its O", "ωB97M-V": 19.0, "PBE0-D3(BJ)": 20.8, "r²SCAN-D4": 17.4, "LC-ωPBE-D3(BJ)": 22.9, "CCSD(T)": 20.1, "ωB97M-V in C-PCM": 22.5}, {"member": "H₂O₂, keeping its O–O bond", "ωB97M-V": 33.7, "PBE0-D3(BJ)": 35.3, "r²SCAN-D4": 30.2, "LC-ωPBE-D3(BJ)": 38.3, "CCSD(T)": 35.1, "ωB97M-V in C-PCM": 33.8}, {"member": "acetic acid", "ωB97M-V": 31.2, "PBE0-D3(BJ)": 33.0, "r²SCAN-D4": 31.0, "LC-ωPBE-D3(BJ)": 34.2, "CCSD(T)": 32.4, "ωB97M-V in C-PCM": 32.2}], "agreement": {"margin": 4.0, "all methods": {"on_each_member's_sign": {"agree": 8, "disagree": 0, "too_close_to_tell": 1}, "on_each_pair's_order": {"agree": 28, "disagree": 1, "too_close_to_tell": 7}}, "PBE0-D3(BJ) against ωB97M-V": {"on_each_member's_sign": {"agree": 8, "disagree": 0, "too_close_to_tell": 1}, "on_each_pair's_order": {"agree": 31, "disagree": 0, "too_close_to_tell": 5}, "mean_difference": 0.1, "mean_absolute_difference_as_percent_of_the_mean_size": 6.0, "mean_absolute_difference_in_changes_between_members_as_percent_of_their_mean_size": 9.8}, "r²SCAN-D4 against ωB97M-V": {"on_each_member's_sign": {"agree": 8, "disagree": 0, "too_close_to_tell": 1}, "on_each_pair's_order": {"agree": 30, "disagree": 0, "too_close_to_tell": 6}, "mean_difference": -1.11, "mean_absolute_difference_as_percent_of_the_mean_size": 6.5, "mean_absolute_difference_in_changes_between_members_as_percent_of_their_mean_size": 9.2}, "LC-ωPBE-D3(BJ) against ωB97M-V": {"on_each_member's_sign": {"agree": 8, "disagree": 0, "too_close_to_tell": 1}, "on_each_pair's_order": {"agree": 30, "disagree": 0, "too_close_to_tell": 6}, "mean_difference": 1.67, "mean_absolute_difference_as_percent_of_the_mean_size": 8.6, "mean_absolute_difference_in_changes_between_members_as_percent_of_their_mean_size": 11.6}, "CCSD(T) against ωB97M-V": {"on_each_member's_sign": {"agree": 8, "disagree": 0, "too_close_to_tell": 1}, "on_each_pair's_order": {"agree": 31, "disagree": 0, "too_close_to_tell": 5}, "mean_difference": 1.78, "mean_absolute_difference_as_percent_of_the_mean_size": 7.2, "mean_absolute_difference_in_changes_between_members_as_percent_of_their_mean_size": 5.5}, "ωB97M-V in C-PCM against ωB97M-V": {"on_each_member's_sign": {"agree": 8, "disagree": 0, "too_close_to_tell": 1}, "on_each_pair's_order": {"agree": 29, "disagree": 0, "too_close_to_tell": 7}, "mean_difference": 2.74, "mean_absolute_difference_as_percent_of_the_mean_size": 11.1, "mean_absolute_difference_in_changes_between_members_as_percent_of_their_mean_size": 12.9}}}]}